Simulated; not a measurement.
{"formula": "HgIn2F2", "space_group": "I4/mmm", "property": "optical response and colour of a metal", "method": {"name": "r²SCAN", "program": "dft", "known_error": "In our tests on 21 metals, its reflectance near 633 nm missed the measured one by 4 percentage points in the median, but by 19 to 28 in copper, TiN and AuAl₂, and in an earlier test by 38 in VN."}, "notes": ["The spectrum is that of independent particles, without local fields or spin–orbit coupling. The free electrons' damping isn't calculated, but taken as 0.1 eV. The transitions between bands are smeared by 0.1 eV, and their lifetimes, which would smooth peaks and dips, are left out.", "A reflectance is a flat surface's at normal incidence, and the colour is that of its mirror reflection in daylight. They and ε are means over polarisations. The film is free-standing and has that mean ε, and the sunlight is AM1.5G. The sphere is far smaller than the wavelength, and a value for a range is a mean over photon energy.", "The lowest plasmon is taken as the first energy at which ε₁ rises through zero with an ε₂ under 2, or under 5 if that zero is sharp. The strongest peak of energy loss can lie far higher."], "structure": {"cell": {"a": 3.917, "c": 13.877}, "sites": [["Hg", "2a", 0, 0, 0], ["In", "4e", 0, 0, 0.3537], ["F", "4d", 0, 0.5, 0.25]], "relaxed_in": "r²SCAN", "starting_structure": "a calculated one from the Alexandria database"}, "values": {"unscreened_plasma_energy_of_free_electrons_eV": 2.25, "least_unscreened_plasma_energy_over_polarisations_eV": 1.7, "polarisation_of_plasmon_and_onset": "across c", "lowest_plasmon_eV": 0.71, "interband_onset_eV": 1.73, "width_of_clear_window_above_plasmon_eV": 1.01, "reflectance_percent": {"450 nm": 48, "550 nm": 40, "633 nm": 41, "650 nm": 40}, "permittivity_at_633_nm": {"ε1": 19, "ε2": 10}, "interband_ε2": {"0.5 eV": 0.01, "0.75 eV": 0.0, "1 eV": 0.0, "1.25 eV": 0.12, "1.5 eV": 0.32, "2 eV": 12, "3 eV": 14, "5 eV": 3.5}, "colour_CIELAB": {"L*": 70, "a*": 3, "b*": -8, "C*": 8}, "sunlight_absorbed_by_an_opaque_piece_percent": 65, "daylight_through_a_10_nm_film_percent": 30, "width_of_hyperbolic_range_eV": 0.0, "absorption_of_a_small_sphere_in_water_um2_per_um3": {"400 to 700 nm": 6.5, "700 to 1350 nm": 0.38}, "mean_interband_ε2_from_800_to_2500_nm": 0.08}, "ground_state": {"method": "r²SCAN", "program": "dft", "energy_above_hull_meV_per_atom": 36, "magnetic_order": "none"}, "notes_on_the_results": {"notes": ["The free electrons' plasma energy is 2.25 eV (2.5 across c and 1.7 along c). The plasmon is given for light polarised across c, where the crystal conducts best. With the transitions between bands, the lowest plasmon lies at 0.71 eV, where that polarisation's ε₁ rises through zero and ε₂, with the free electrons' part, is 1.7. By axis, the lowest plasmons are: 0.71 eV across c and 0.61 eV along c.", "Up to 8 eV, the mean ε₂ of the transitions between bands has local peaks of 19 at 2.7 eV and 15 at 3.5 eV. For light polarised across c, the ε₂ of the transitions between bands first reaches 1 at 1.73 eV. It stays under 1 from the plasmon up to 1.73 eV, which is a clear window of 1.01 eV.", "At 633 nm, by axis, ε is 23 + 15i across c and 9.4 + 1.7i along c. Depending on the polarisation, it reflects 48% across c and 26% along c, a contrast of 21 points by the unrounded values.", "Between 0.5 and 5 eV, a small sphere of it in water absorbs with its most prominent peak at 0.63 eV, where its cross-section for each volume is 20 μm² per μm³ and ε is −3.4 + 2.4i for the polarisation that absorbs most. By 5 eV that cross-section has risen further, to 140. The sphere's plasmon needs ε₁ near −3.5 and a small ε₂.", "From 6.32 eV to 7.24 eV, ε₁ is negative for one polarisation and positive for another, and that is the widest of several such stretches. But to count as hyperbolic it has to be larger in size than ε₂ in both, and no such range is 0.05 eV wide. Within that stretch it comes nearest at 6.64 eV, where ε is 0.57 + 1.0i across c and −0.81 + 1.5i along c."]}, "run_times": {"this_property": ["r²SCAN single point with independent-particle optics (5 atoms, 576 k-points, 63 bands, k·p interpolation between the k-points): 38 s on 4 vCPUs (Intel Xeon)."]}}